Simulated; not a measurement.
{"formula": "La2OS2", "space_group": "Pnma", "property": "orbital make-up of the electronic states", "method": {"name": "r²SCAN, with Löwdin's projections of the states", "program": "our DFT code", "known_error": "In our tests on 61 crystals, our DFT code and VASP agreed within 0.05 eV on a centre and 1 point on a share nine times in ten, but another choice of orbitals often changes a share by 10 to 60% of itself, and typically moves a centre by 0.1 eV, or by 0.3 for an early metal's d and 0.7 for a metal's p."}, "notes": ["Our DFT code projects the states on free atoms' orbitals, made orthogonal by Löwdin's method, and our own script averages over energy, so counts and shares are approximate.", "A shell's centre is the mean energy of the middle 80% of its filled states, over all its element's atoms, and its marks are the means around their 10% and 90% points. Its count includes its share of the bonds, so a formally empty shell has one too.", "What a shell has below the lowest energy that is counted, as in the 2s bands of N, O and F, is left out, so its count can be short.", "Energies are from the valence-band top, and states are counted down to −12 eV. A shell may have gaps between its marks, so its centre is a mean and needn't be a level. Weight in a distant band can pull a mark far out, and the centre too.", "The shares of the highest filled and the lowest empty state are means over any states that are degenerate with them. Those within 0.3 eV can differ, since a flatter band nearby can outweigh that state.", "The rest of the states lies in shells that aren't named, such as most elements' outer s, or in no orbital, as between the atoms. Most metals' empty p shells aren't projected on, so their neighbours' counts and shares take in part of that weight.", "The d shell of La is wide enough to take in part of the neighbours' states, so its weight in the filled states can be too high.", "The f shell of La is empty in the free atom, so its count is mixed in from other states, and its weight in the filled states depends much on the projection.", "r²SCAN puts the empty f levels of La too low, so their share of the lowest empty states can be too high.", "The remaining notes are on the crystal's structure and ground state.", "The gap in r²SCAN is typically 20 to 30% too narrow, by our tests."], "caution": "The crystal's structure or ground state is in some doubt; see the notes after the results.", "structure": {"cell": {"a": 15.997, "b": 4.084, "c": 7.143}, "sites": [["La", "4c", 0.039, 0.25, 0.2082], ["La", "4c", 0.1727, 0.25, 0.7582], ["O", "4c", 0.0329, 0.25, 0.8665], ["S", "4c", 0.3261, 0.25, 0.5415], ["S", "4c", 0.3936, 0.25, 0.0137]], "relaxed_in": "r²SCAN", "starting_structure": "a calculated one from the Materials Project"}, "values": {"filled_shells": {"La 5d": {"electrons_per_atom": 1.5, "centre_eV": -2.5, "lower_mark_eV": -8.1, "upper_mark_eV": -1.0}, "La 4f": {"electrons_per_atom": 0.2, "centre_eV": -1.4, "lower_mark_eV": -3.5, "upper_mark_eV": -0.5}, "O 2p": {"electrons_per_atom": 4.7, "centre_eV": -2.43, "lower_mark_eV": -3.2, "upper_mark_eV": -1.0}, "S 3p": {"electrons_per_atom": 4.7, "centre_eV": -1.36, "lower_mark_eV": -2.5, "upper_mark_eV": -0.5}}, "shares_within_0.3_eV_of_the_valence_band_top_percent": {"S 3p": 80, "O 2p": 8, "La 4f": 5, "La 5d": 4, "the rest": 3}, "shares_within_0.3_eV_of_the_conduction_band_bottom_percent": {"La 5d": 68, "La 4f": 16, "S 3p": 8, "O 2p": 1, "the rest": 6}, "shares_of_the_highest_filled_state_percent": {"S 3p": 84, "O 2p": 7, "La 4f": 4, "La 5d": 1, "the rest": 3}, "shares_of_the_lowest_empty_state_percent": {"La 5d": 72, "La 4f": 12, "S 3p": 7, "O 2p": 2, "the rest": 7}}, "ground_state": {"method": "r²SCAN", "program": "our DFT code", "energy_above_hull_meV_per_atom": 8, "magnetic_order": "none"}, "notes_on_the_results": {"notes": ["The remaining notes are on the crystal's structure and ground state.", "The crystal lies 8 meV per atom above another structure of this formula, one from the Materials Project in space group P2_1/c."]}, "run_times": {"this_property": ["Our DFT code, r²SCAN single point with density of states (20 atoms, 72 k-points, 448-point k-mesh for the density of states): 52 s on 16 vCPUs (AMD EPYC)."]}}